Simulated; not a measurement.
{"step": "AlH3(N(CH3)3)* → AlH2(N(CH3)3)* + H*", "covered_by": "Al*, 12 in the cell, or 11.9 a nm²", "face": "Rh(111)", "about": "Part of a network of reactions for the thermal atomic layer deposition of Rh on itself. The slab was cut from the crystal at rev-vdW-DF2's lattice (a = 3.811 Å), and is 6.6 Å thick, with its lowest 50% of atoms held. In rev-vdW-DF2's tests of this slab with Cl, CO and an adatom, a finer k-mesh than the energies' moved an energy of adsorption by up to 0.01 eV (0.6%), a wider cell (where the site was the same) by 0.04 eV (2.1%), and more held layers by 0.06 eV (3.0%), where the percentages are of those energies' mean size. The clean slab has no moment in rev-vdW-DF2, but r²SCAN+rVV10 has a magnetic state that is 3 meV an atom lower, which isn't used.", "method": "Plane-wave PAW DFT in our DFT code. rev-vdW-DF2 made the structures and vibrations, from starts that learned potentials proposed, and r²SCAN+rVV10, optB88-vdW and RPBE are single points on those structures. optB88-vdW is close kin to rev-vdW-DF2, so their agreement shows little. RPBE has no dispersion, so it binds large fragments too weakly, to the slab and to each other. A star marks what is adsorbed. Energies are electronic, with no zero-point energy unless they say so. PET-MAD ran with D3 dispersion. The slab is Rh64, with its lowest 32 atoms held, in a cell of 1.01 nm² by 27.5 Å, with a dipole correction. Its k-mesh is 2×2 shifted for structures and 3×3 shifted for energies, which are extrapolated from a Gaussian smearing of 0.2 eV. Each energy had a search for lower electronic states. rev-vdW-DF2's also tested for a magnet, and the other methods have spin only where it found one. In a bond or a structure the slab's atoms are marked (s) and the layer's (l), and z is from the slab's highest atom under the layer alone. Atoms count as bonded within 1.22 times the sum of their covalent radii plus 0.1 Å, and hollows of different stacking aren't told apart. Wavenumbers are with the slab held still, so by the reduced mass the stretch of a bond to one of its atoms is too low, by up to about half where that atom is much the lighter. The layer is held still too, so the stretch of a heavy atom's bond to one of its light atoms can be several times too low. The layer serves as the surface. Its atoms stay near their places in the lowest arrangement found in which all touch the slab, and none of the slab's moves by over about 1.8 Å. Each energy is taken against that layer alone. Whatever the equation names is added to the whole layer. Whether such a layer would form, or last at a process's temperature, isn't tested here. Each reactant and product is at its lowest found, in a cell of its own with the whole layer.", "the_layer_alone_in_rev-vdW-DF2": {"copies_by_their_bonds": {"Al to 3 Rh": 12}, "contacts_of_bonding_length_between_copies": {"Al–Al": 27}}, "search": "The learned potential PET-MAD began 18 scans and 40 guesses with the bonds half made, and refined the lowest. DFT tried 2 of its lowest paths, and a lower one may exist. Moves between sites are taken to be faster than the step.", "known_errors": ["Against 15 barriers of small molecules on Ru, Rh, Ir and NiAl, derived from measurements (three are those of functionals that match molecular beams, one of them RPBE), the mean absolute error was 0.41 eV (46% of the mean size) in rev-vdW-DF2, 0.50 (55%) in r²SCAN+rVV10, 0.35 (39%) in optB88-vdW and 0.16 (18%) in RPBE. On average rev-vdW-DF2 put the 7 from the gas 0.56 eV (77%) too low, the 5 splittings on the surface 0.29 eV (31%) too low and the 3 recombinations 0.28 eV (22%) too high. In rev-vdW-DF2, 29 differences between them of over 0.2 eV (0.87 on average) were 58% off, and 86% had the right sign. So rev-vdW-DF2 missed our pass mark (0.2 eV and 25%, with differences under 50% off and 85% right in sign). RPBE met it. Trends between faces are barely tested. No measured case had a halogen, a precursor or a large ligand, or was on Mo or a silicide.", "In all 26 whole reactions that were checked against tabulated enthalpies (of metal halides, carbonyls and RuO₄), all four methods put the way from the gaseous precursor to the film too far uphill, by a mean 1.6 to 1.9 eV a molecule (47% to 57% of the mean size). Their spread doesn't show this error, and how it's shared among the steps is unknown.", "That check is of clean faces. Among spectators only two values were checked, water's binding among O on Ru and CO's barrier to burning among O on Rh (with 0.44 of a layer, against the measured 0.5), and the mean absolute error was 0.18 eV (20% of the mean size) in rev-vdW-DF2, 0.33 (37%) in r²SCAN+rVV10, 0.18 (21%) in optB88-vdW and 0.27 (30%) in RPBE. These are too few for a pass.", "A lower arrangement may exist. A fragment that is no step's reactant has seldom had such a start.", "It found one for 1 of the 2 that had none.", "In 14 random cases with no spin in the narrower cells, VASP's r²SCAN+rVV10 gave the saddles' heights over their two ends within 0.008 eV of this program's on average (1.0% of their mean size), and 0.04 eV at worst."], "outcome": "The top is a saddle that was converged on DFT's forces, with a negative curvature along its mode. DFT relaxations from its two sides gave the structures before and after it. Those could stop at 0.05 eV/Å, so either may be a shelf and no true minimum.", "top_above_the_reactants_eV": {"covered": {"r²SCAN+rVV10": 0.08, "optB88-vdW": 0.77, "RPBE": 0.78}, "clean": {"rev-vdW-DF2": 0.04, "r²SCAN+rVV10": 0.06, "optB88-vdW": 0.05, "RPBE": 0.06}}, "top_above_the_free_molecule_eV": {"covered": {"r²SCAN+rVV10": -2.03, "optB88-vdW": -0.89, "RPBE": -0.12, "signs": "agree"}, "clean": {"rev-vdW-DF2": -3.98, "r²SCAN+rVV10": -4.59, "optB88-vdW": -3.78, "RPBE": -2.78}}, "rise_of_the_top_from_the_clean_face_eV": {"r²SCAN+rVV10": 2.57, "optB88-vdW": 2.89, "RPBE": 2.66, "signs": "agree"}, "rates": {"about": "By transition-state theory, at kT/h over the highest in free energy of the top and the two sides, with no tunnelling, diffusion or count of equivalent paths. Where two fragments meet, a constant is per site, and is to be multiplied by both coverages. The adsorbate's atoms vibrate harmonically on a rigid slab, with imaginary modes and those under 50 cm⁻¹ raised to that, which understates the entropy of what is loosely bound. They leave out the layer's own vibrations and the entropy of its arrangements. The products apart have no energy here, so no rise to them is counted.", "°C": [200, 300, 400], "forward": {"rev-vdW-DF2_zero_point_change_to_the_top_eV": -0.02, "rev-vdW-DF2_prefactor_over_the_top_at_300_°C_per_s": "6.7e+12", "log10_rate_constant_per_s": {"rev-vdW-DF2": [6.6, 7.7, 8.5], "r²SCAN+rVV10": [12.1, 12.3, 12.4], "optB88-vdW": [4.8, 6.2, 7.3], "RPBE": [4.7, 6.2, 7.2], "range": [7.4, 6.1, 5.2], "range_without_RPBE": [7.3, 6.1, 5.1]}}, "from_the_gas": {"about": "Of an ideal gas that is trapped at every collision, and then either leaves or takes this step, on 15 sites a nm².", "collisions_per_site_and_s_at_10_Pa": [8600.0, 7800.0, 7200.0], "log10_chance_per_collision": {"rev-vdW-DF2": [0.0, 0.0, 0.0], "r²SCAN+rVV10": [0.0, 0.0, 0.0], "optB88-vdW": [0.0, 0.0, 0.0], "RPBE": [-4.1, -4.1, -4.2], "range": [4.1, 4.1, 4.2], "range_without_RPBE": [0.0, 0.0, 0.0]}}}, "in_rev-vdW-DF2": {"apart": {"AlH3(N(CH3)3)*": "Al to 4 Al and 1 Rh; H to 1 Al (×3)"}, "along_the_path": {"before": {"eV_against_the_top_on_the_structures_mesh": -0.11, "parting_Al1–H15_Å": 2.01, "bonded": "Al to 3 Al and 3 Rh; H to 1 Rh; H to 1 Al (×2)"}, "top": {"eV_against_the_top_on_the_structures_mesh": 0.0, "parting_Al1–H15_Å": 2.6, "bonded": "Al to 3 Al and 3 Rh; H to 1 Rh; H to 1 Al (×2)"}, "after": {"eV_against_the_top_on_the_structures_mesh": -0.06, "parting_Al1–H15_Å": 2.95, "bonded": "Al to 3 Al and 3 Rh; H to 3 Rh; H to 1 Al (×2)"}}, "at_the_top": {"bonds_to_the_slab_Å": {"Al1–Rh(s)": [2.49, 2.74, 2.81], "Al1–Al(l)": [2.62, 2.7, 2.82], "H15–Rh(s)": [1.61], "H16–Al(l)": [1.66], "H17–Al(l)": [1.72]}, "own_bonds_Å": {"Al1–N6": 2.29, "C2–N6": 1.48, "N6–C7": 1.48, "N6–C11": 1.48, "Al1–H16": 1.85, "Al1–H17": 1.77}, "bader_charge_e": -0.04, "bader_charges_e": {"Al1": 1.87, "C2": 0.28, "N6": -1.08, "C7": 0.29, "C11": 0.28}, "work_function_eV": {"the_layer_alone": 4.6, "with_it": 3.42}, "wavenumbers_cm-1": "373i 61 78 89 109 179 192 209 246 277 293 316 327 414 419 423 477 556 640 800 900 977 983 1027 1077 1078 1124 1195 1220 1221 1383 1386 1410 1417 1420 1422 1428 1446 1449 1453 1649 1720 2900 2908 2916 2975 2980 3004 3017 3039 3041"}}, "doubts": ["Some of these results are doubtful; see the notes after them."], "notes_on_the_results": {"doubts": ["On PET-MAD 73 of 112 starts of AlH3(N(CH3)3)* on the clean face broke up, so it may split as it lands. Its state is only the lowest that stayed whole.", "The top moves an atom of the slab or the layer by 1.46 Å, so it doesn't simply lie on the face as that was cut."]}, "run_times": ["a search for a fragment's layers with the learned potential PET-MAD (84 atoms): 578 s on 16 vCPUs (AMD EPYC).", "anneals by molecular dynamics, and relaxations with a learned potential, and not DFT (76 atoms): 73 s on one shared H100.", "relaxations with a learned potential, and not DFT (76 atoms): 1 s on one shared H100.", "rev-vdW-DF2 relaxation of a slab in our DFT code, 5 runs (76 atoms): 26 to 52 s each on 16 vCPUs (AMD EPYC).", "rev-vdW-DF2 single point on a slab in our DFT code, with a search for lower electronic states, 4 runs (76 to 93 atoms): 50 to 421 s each on 16 vCPUs (AMD EPYC, Intel Xeon).", "a search for a fragment's poses with the learned potential PET-MAD (93 atoms): 1,274 s on 16 vCPUs (Intel Xeon).", "a search for a step's saddles with the learned potential PET-MAD (93 atoms): 1,183 s on 16 vCPUs (AMD EPYC).", "rev-vdW-DF2 search for a saddle and its ends in our DFT code, with the learned potential PET-MAD choosing the steps (93 atoms): 712 s on 16 vCPUs (Intel Xeon).", "r²SCAN+rVV10 single point on a slab in our DFT code, with a search for lower electronic states, 2 runs (76 to 93 atoms): 195 to 326 s each on 16 vCPUs (AMD EPYC, Intel Xeon).", "optB88-vdW single point on a slab in our DFT code, with a search for lower electronic states, 2 runs (76 to 93 atoms): 51 to 53 s each on 16 vCPUs (AMD EPYC).", "RPBE single point on a slab in our DFT code, with a search for lower electronic states, 2 runs (76 to 93 atoms): 41 to 61 s each on 16 vCPUs (AMD EPYC).", "rev-vdW-DF2 force constants of an adsorbate by finite differences in our DFT code, 3 runs (93 atoms): 582 to 1,259 s each on 16 vCPUs (AMD EPYC, Intel Xeon)."]}